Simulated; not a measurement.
{"formula": "GdZn12", "space_group": "I4/mmm", "property": "orbital make-up of the electronic states", "method": {"name": "r²SCAN, with Löwdin's projections of the states", "program": "our DFT code", "known_error": "In our tests on 61 crystals, our DFT code and VASP agreed within 0.05 eV on a centre and 1 point on a share nine times in ten, but another choice of orbitals often changes a share by 10 to 60% of itself, and typically moves a centre by 0.1 eV, or by 0.3 for an early metal's d and 0.7 for a metal's p."}, "notes": ["Our DFT code projects the states on free atoms' orbitals, made orthogonal by Löwdin's method, and our own script averages over energy, so counts and shares are approximate.", "A shell's centre is the mean energy of the middle 80% of its filled states, over all its element's atoms, and its marks are the means around their 10% and 90% points. Its count includes its share of the bonds, so a formally empty shell has one too.", "In our tests against measurement (in arXiv:1505.05245 and arXiv:2007.11150), r²SCAN put the d states of Zn and Cd 1.6 to 3.2 eV too high.", "r²SCAN puts Gd's filled 4f states about 3 eV too high, and its empty ones too low.", "Energies are from the Fermi level, and states are counted down to −12 eV, or −17 for Gd 5d and Zn 3d. A shell may have gaps between its marks, so its centre is a mean and needn't be a level. Weight in a distant band can pull a mark far out, and the centre too.", "Densities of states are of both spins, and are converged to about 5%, except beside narrow peaks and in dips. Those at the Fermi level are averaged over about 0.1 eV, so beside a steep edge they take in its tail.", "The d shell of Gd is wide enough to take in part of the neighbours' states, so its weight in the filled states and at the Fermi level can be too high.", "These states are calculated without spin–orbit coupling, which would split Gd 4f.", "The remaining notes are on the crystal's structure and ground state.", "r²SCAN can choose the wrong magnetic order in a metal."], "caution": "Some of these results are doubtful; see the notes after them.", "values": {"filled_shells": {"Gd 5d": {"electrons_per_atom": 3.4, "centre_eV": -2.2, "lower_mark_eV": -7.0, "upper_mark_eV": -0.4}, "Gd 4f": {"electrons_per_atom": 7.0, "centre_eV": -5.44, "lower_mark_eV": -5.5, "upper_mark_eV": -5.4}, "Zn 3d": {"electrons_per_atom": 10.0, "centre_eV": -7.79, "lower_mark_eV": -8.5, "upper_mark_eV": -7.2}}, "states_at_the_fermi_level_per_eV_per_atom": 0.18, "mean_states_per_eV_per_atom_in_ranges_from_the_fermi_level": {"−1.5 to 0 eV": 0.32, "−0.3 to 0 eV": 0.21, "0 to 0.3 eV": 0.17, "0 to 1.5 eV": 0.27}, "shares_at_the_fermi_level_percent": {"Gd 5d": 23, "Zn 3d": 2, "Gd 4f": 1, "the rest": 73}, "states_at_the_fermi_level_per_eV_per_atom_of_its_element": {"Gd 5d": 0.54, "Gd 4f": 0.03, "Zn 3d": 0.005}}, "structure": {"cell": {"a": 8.777, "c": 5.121}, "sites": [["Gd", "2a", 0, 0, 0], ["Zn", "8f", 0.25, 0.25, 0.25], ["Zn", "8i", 0.355, 0, 0], ["Zn", "8j", 0.2809, 0.5, 0]], "relaxed_in": "r²SCAN", "starting_structure": "a calculated one from the Open Quantum Materials Database"}, "ground_state": {"method": "r²SCAN", "program": "our DFT code", "energy_above_hull_meV_per_atom": 6, "magnetic_order": "antiferromagnetic"}, "notes_on_the_results": {"notes": ["Within 1.5 eV of the Fermi level the density of states, per eV and atom and averaged over about 0.1 eV, is highest (0.94) at the upper end of that range. Within 1.5 eV of the Fermi level it is lowest (0.16) at +0.10 eV.", "The rest of the states lies in shells that aren't named, such as most elements' outer s, or in no orbital, as between the atoms. At the Fermi level it is so large that the named shells are a poor description. Most metals' empty p shells aren't projected on, so their neighbours' counts and shares take in part of that weight."]}, "run_times": {"this_property": ["Our DFT code, r²SCAN single point with density of states (26 atoms, 112 k-points, 832-point k-mesh for the density of states, spin-polarised): 2.7 min on 16 vCPUs (AMD EPYC)."]}}